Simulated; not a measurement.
{"formula": "RhGeTe3", "space_group": "R-3", "property": "lattice thermal conductivity", "of": {"temperature_K": 600}, "method": {"name": "the phonons' Boltzmann equation with three-phonon, four-phonon and isotope scattering, and wave-like tunnelling between branches, on forces from r²SCAN+rVV10", "program": "The DFT code, phono3py 4.13 and FourPhonon 1.3, with our own scripts for the force constants", "known_error": "In our test of r²SCAN+rVV10 near 300 K on 14 crystals of layers or chains, and none of molecules, it was typically a factor of 1.4 from the measured value, and mostly too high."}, "notes": ["The crystal is taken as perfectly ordered, and any mixing of its elements on one kind of site, as in a solid solution, would usually lower the conductivity, and greatly if their masses differ widely.", "The conductivity is a mean over directions, for the perfect lattice as it is at 0 K, whether or not that survives to this temperature.", "The force constants were fitted to the forces in 142 randomly displaced supercells, with Born charges found by perturbation theory with r²SCAN.", "Across weak bonds the value is the least sure: in three layered crystals, other random supercells moved it by 11 to 24%, and the ratio of the best direction to the worst by up to 37%.", "The strongest bonds set the cubic forces' share, which says little of a loosely held atom.", "The carriers' medians are weighted by the heat that each mode carries, and that of the free path needn't be the product of the other two. These medians follow whichever modes still carry the heat, so more scattering can raise them.", "The carriers' speed along a direction is only its part that way, and the figures that name no direction are of the mean.", "Branches are counted from the lowest at each wavevector.", "The phonons' mesh has 1,089 wavevectors, and a listed mode's share of the heat is that of all its equivalent wavevectors together. The modes nearest Γ also stand for the longer waves that the mesh misses, so their shares, and those of the lowest frequencies, depend on the mesh.", "Tunnelling between branches is in the conductivity, and is left out of the shares of the heat and of the medians.", "Wavevectors q are in the reciprocal axes of the conventional cell.", "The values leave out spin–orbit coupling.", "The remaining notes are on the crystal's structure and ground state.", "With spin–orbit coupling a gap in r²SCAN+rVV10 is usually too narrow, so it needn't be nearer the real one than the gap without."], "caution": "The crystal's structure or ground state is in some doubt; see the notes after the results.", "values": {"conductivity_W_per_m_K": 5.5, "conductivity_by_axis_W_per_m_K": {"a": 7.9, "b": 7.9, "c": 0.8}, "isotopically_pure_conductivity_W_per_m_K": 5.6, "conductivity_in_100_nm_grains_W_per_m_K": 2.9, "conductivity_by_axis_within_one_100_nm_grain_W_per_m_K": {"a": 4.1, "b": 4.1, "c": 0.42}, "frequency_below_which_heat_is_carried_in_100_nm_grains_cm-1": {"50%": 40, "90%": 79}, "percent_of_heat_by_the_lowest_three_branches_in_100_nm_grains": 73, "lattice_thermal_diffusivity_mm2_per_s": 3.6, "isochoric_heat_capacity_MJ_per_m3_K": 1.53, "heat_carriers": {"median_free_path_nm": 89, "median_speed_km_per_s": 2.2, "median_lifetime_ps": 39, "percent_of_heat_capacity_that_carries_half_the_heat": 0.87}, "heat_carriers_along_the_best_direction": {"median_speed_km_per_s": 1.9, "median_lifetime_ps": 37, "percent_of_heat_capacity_that_carries_half_the_heat": 0.58}, "heat_carriers_along_the_worst_direction": {"median_speed_km_per_s": 1.1, "median_lifetime_ps": 61, "percent_of_heat_capacity_that_carries_half_the_heat": 0.12}, "frequency_below_which_heat_is_carried_cm-1": {"50%": 32, "90%": 69}, "percent_of_heat_by_frequency_cm-1": {"0 to 20": 15, "20 to 30": 33, "30 to 40": 21, "40 to 50": 10, "50 to 60": 7, "60 to 70": 5, "70 to 80": 4, "over 80": 5}, "percent_of_heat_by_branch": {"1": 18, "2": 34, "3": 32, "4": 3, "5": 5, "6": 4, "7 to 30": 4}, "modes_that_carry_the_most_heat": [{"branch": 3, "at": "q = (1/11, 0, 0)", "equivalent_wavevectors": 6, "frequency_cm-1": 21, "speed_km_per_s": 4.1, "lifetime_ps": 170, "percent_of_heat": 7.9}, {"branch": 3, "at": "q = (1/11, 0, 1/3)", "equivalent_wavevectors": 6, "frequency_cm-1": 23, "speed_km_per_s": 3.8, "lifetime_ps": 98, "percent_of_heat": 3.9}, {"branch": 3, "at": "q = (0, 1/11, 1/3)", "equivalent_wavevectors": 6, "frequency_cm-1": 23, "speed_km_per_s": 3.8, "lifetime_ps": 85, "percent_of_heat": 3.3}, {"branch": 2, "at": "q = (1/11, 0, 0)", "equivalent_wavevectors": 6, "frequency_cm-1": 13, "speed_km_per_s": 2.5, "lifetime_ps": 170, "percent_of_heat": 3.0}, {"branch": 2, "at": "q = (0, 1/11, 1/3)", "equivalent_wavevectors": 6, "frequency_cm-1": 14, "speed_km_per_s": 2.5, "lifetime_ps": 150, "percent_of_heat": 2.5}, {"branch": 2, "at": "q = (1/11, 0, 1/3)", "equivalent_wavevectors": 6, "frequency_cm-1": 14, "speed_km_per_s": 2.4, "lifetime_ps": 120, "percent_of_heat": 1.9}, {"branch": 3, "at": "q = (1/11, 1/11, 0)", "equivalent_wavevectors": 6, "frequency_cm-1": 37, "speed_km_per_s": 3.9, "lifetime_ps": 46, "percent_of_heat": 1.6}, {"branch": 3, "at": "q = (2/11, −1/11, 1/3)", "equivalent_wavevectors": 6, "frequency_cm-1": 36, "speed_km_per_s": 3.8, "lifetime_ps": 48, "percent_of_heat": 1.5}], "heat_capacity_weighted_anharmonic_linewidth_percent_of_frequency": 2.2, "that_linewidth_without_four_phonon_scattering_percent": 0.9, "cubic_forces_at_classical_thermal_displacements_percent_of_harmonic": 23, "four_phonon_percent_of_heat_carrying_phonons_scattering": 11, "tunnelling_percent_of_conductivity": 2}, "structure": {"cell": {"a": 6.815, "c": 19.986}, "sites": [["Rh", "6c", 0, 0, 0.1652], ["Ge", "6c", 0, 0, 0.4403], ["Te", "18f", 0.0042, 0.3801, 0.4192]], "relaxed_in": "r²SCAN+rVV10", "starting_structure": "a calculated one from the Alexandria database"}, "ground_state": {"method": "r²SCAN+rVV10", "program": "dft", "energy_above_hull_meV_per_atom": 26, "magnetic_order": "none"}, "notes_on_the_results": {"notes": ["The conductivity would be 19% higher without four-phonon scattering, and 7% lower in the relaxation-time approximation.", "Our own correction for the longest sound waves, which phono3py's mesh samples poorly, gives 11% of the conductivity.", "The grains' walls are taken to scatter every phonon. The conductivity in grains includes 0.11 W/(m K) of tunnelling, which was calculated again with the walls' scattering added to the modes' widths. The values by axis within one grain include tunnelling.", "By the fitted force constants, the lowest optical mode at Γ is 56 cm⁻¹, with 65% of its kinetic energy on Ge and 30% on Te; and the lowest mode of the waves that double the cell, at q = (0, 0, 3/2), is 18 cm⁻¹, moving the atoms mostly perpendicular to c, with 68% of its kinetic energy on Te, 19% on Rh and 13% on Ge. Under 40 cm⁻¹ the fit can be off by tens of cm⁻¹, and can hide a weak instability. A mode can be low because its atoms are heavy, so these shares needn't show which atom is held most loosely.", "A separate calculation of its harmonic spectrum, by frozen waves, found no imaginary mode at its own wavevectors.", "The remaining notes are on the crystal's structure and ground state.", "In r²SCAN+rVV10, a gap as narrow as this crystal's is often half the real one, or less."]}, "run_times": {"this_property": ["Drawing of randomly displaced supercells: 2 s on 4 vCPUs (AMD EPYC).", "r²SCAN+rVV10 single point, 146 runs: from 10 s (30 atoms, 24 k-points) to 2.1 min (50 atoms, 24 k-points) on 16 vCPUs, summing to 58 min.", "r²SCAN DFPT permittivity and Born charges with their ground state (10 atoms, 196 k-points, further k-points of its own for the field's response): 78 s on 16 vCPUs (AMD EPYC).", "phono3py and FourPhonon, phonon Boltzmann transport with three-phonon scattering and randomly sampled four-phonon processes, after a fit of force constants to given forces (10 atoms, 1,089 three-phonon q-points): 3.8 min on 16 vCPUs (Intel Xeon).", "Together these used 17 vCPU-hours."]}}